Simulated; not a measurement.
{"formula": "MgTe", "space_group": "P6_3/mmc", "property": "quasiparticle band gap", "method": {"name": "G₀W₀ from r²SCAN, without phonons or spin–orbit coupling, but for the values that name the coupling", "program": "dft", "known_error": "In our tests on 16 semiconductors with heavy atoms, none an oxide, G₀W₀ from r²SCAN missed the measured band gap by 0.2 eV on average without spin–orbit coupling, and by 0.13 with it."}, "notes": ["For the gap with spin–orbit coupling, each band edge is moved as the coupling moves it in r²SCAN.", "The DFT code gives the quasiparticle levels, and our own scripts extrapolate them in plane waves and k-points and interpolate them onto a denser mesh of k-points."], "caution": "The crystal's structure or ground state is in some doubt; see the notes after the results.", "values": {"band_gap_eV": 2.08, "gap_type": "indirect", "valence_top_at": "Γ", "conduction_bottom_at": "K", "least_direct_gap_eV": 3.4, "least_direct_gap_at": "Γ", "numerical_error_eV": 0.06, "quasiparticle_weight_at_valence_top": 0.79, "quasiparticle_weight_at_conduction_bottom": 0.8, "gap_between_the_same_states_in_r²SCAN_eV": 1.41, "gap_between_the_same_states_with_bare_exchange_eV": 6.3, "band_gap_with_spin_orbit_eV": 1.84, "least_direct_gap_with_spin_orbit_eV": 3.16}, "measured": ["Measured on MgTe (F-43m): band gap 3.67 eV (2 K).", "Measured on MgTe (F-43m): band gap 3.6 eV.", "Measured on MgTe (phase not stated): band gap 3.49 eV.", "Measured on MgTe (zincblende, F-43m): band gap 3.4 eV (direct, low temperature).", "Measured on MgTe (F-43m): band gap 3.5 eV (quoted in the Experimental column of Table 1)."], "structure": {"cell": {"a": 4.191, "c": 6.839}, "sites": [["Mg", "2a", 0, 0, 0], ["Te", "2c", "1/3", "2/3", 0.25]], "relaxed_in": "r²SCAN+rVV10", "starting_structure": "a calculated one from the Open Quantum Materials Database"}, "ground_state": {"method": "r²SCAN+rVV10", "program": "dft", "energy_above_hull_meV_per_atom": 23, "band_gap_eV": 1.38, "band_gap_with_spin_orbit_eV": 1.13, "magnetic_order": "none"}, "notes_on_the_results": {"notes": ["G₀W₀ starts from r²SCAN without rVV10, whose gap on this structure is 1.41 eV.", "On 196 k-points, with the screening and the empty bands cut off at 100 eV, G₀W₀'s gap is an unconverged 1.85 eV. Extrapolating the mesh, from 108 and 196 points, changes that by +0.01 eV. Extrapolating the basis, by runs with harder PAW files and cutoffs of up to 400 eV on a coarser mesh, and by a remainder that is fitted to higher cutoffs in small cells, changes it by +0.23 eV. An edge lies between the mesh's points, where the correction is interpolated. The numerical error is about ±0.06 eV, mostly from the basis.", "The remaining notes are on the crystal's structure and ground state.", "The crystal lies 23 meV per atom above another structure of this formula, a measured one (COD 1538744) in space group P6_3mc."]}, "run_times": {"this_property": ["G₀W₀@r²SCAN quasiparticle energies with their ground state, 5 runs (4 atoms): from 7 s (2×2×2 k-mesh, 262 bands, 100 eV screening cutoff) to 90 s (2×2×2 k-mesh, 1,916 bands, 400 eV screening cutoff) on 4 vCPUs (AMD EPYC), summing to 2.6 min.", "G₀W₀@r²SCAN quasiparticle energies with their ground state (4 atoms, 196 k-points, 262 bands, 100 eV screening cutoff): 13 s on 16 vCPUs (AMD EPYC).", "r²SCAN+rVV10 single point with band energies (4 atoms, 144 k-points, bands at 36 k-points): 6 s on 4 vCPUs (AMD EPYC).", "r²SCAN single point, 2 runs (4 atoms): 4 s (144 k-points) and 6 s (486 k-points) on 4 vCPUs (AMD EPYC).", "r²SCAN single point with band energies, 2 runs (4 atoms, 144 k-points): 3 s (bands at 21 k-points) and 7 s (bands at 65 k-points) on 4 vCPUs (AMD EPYC).", "r²SCAN+SOC single point with band energies (4 atoms, 144 k-points, with a search for the band edges over many further k-points): 6 s on 16 vCPUs (AMD EPYC).", "Together these used 17 vCPU-minutes."]}}